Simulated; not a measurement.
{"formula": "Rh2ZrSn", "space_group": "Pmmn", "property": "Bader charges", "method": {"name": "r²SCAN, with Bader's analysis of the density", "program": "our DFT code", "known_error": "In our tests on over 100 crystals, our DFT code's and VASP's mean charges of an element differed by 0.01 e in the median, and by about 0.3 e at most, in perchlorates, where our DFT code's match a calculation with all the electrons."}, "notes": ["A Bader charge is not an oxidation state: in a salt it's usually smaller, and in an alloy it also counts how the atoms share the space.", "Our own script averages the atoms' charges, and gives any maximum of the density on a bond between two like atoms of a non-metal or metalloid to those atoms.", "Electrons between the atoms, as in an electride, count as an atom's unless the density has a maximum there.", "The values leave out spin–orbit coupling."], "caution": "The crystal's structure or ground state is in some doubt; see the notes after the results.", "values": {"mean_charges_e": {"Rh": -0.97, "Zr": 1.68, "Sn": 0.27}, "mean_basin_volumes_Å3": {"Rh": 18.8, "Zr": 12.8, "Sn": 17.6}}, "structure": {"origin_choice": 2, "cell": {"a": 4.734, "b": 6.048, "c": 4.754}, "sites": [["Rh", "4e", 0.25, 0.4974, 0.207], ["Zr", "2a", 0.25, 0.25, 0.7182], ["Sn", "2b", 0.25, 0.75, 0.7234]], "relaxed_in": "r²SCAN", "starting_structure": "a calculated one from the Open Quantum Materials Database"}, "ground_state": {"method": "r²SCAN", "program": "our DFT code", "energy_above_hull_meV_per_atom": 34, "magnetic_order": "none"}, "notes_on_the_results": {"notes": ["The remaining notes are on the crystal's structure and ground state.", "Another structure of this formula, one from OQMD in space group I4/mmm, lies 30 meV per atom below the crystal."]}, "run_times": {"this_property": ["Our DFT code, r²SCAN single point with Bader charges (8 atoms, 640 k-points): 25 s on 4 vCPUs (Intel Xeon)."]}}